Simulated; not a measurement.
{"formula": "LaRh2Al9", "space_group": "I4_1/amd", "property": "Bader charges", "method": {"name": "r²SCAN, with Bader's analysis of the density", "program": "our DFT code", "known_error": "In our tests on over 100 crystals, our DFT code's and VASP's mean charges of an element differed by 0.01 e in the median, and by about 0.3 e at most, in perchlorates, where our DFT code's match a calculation with all the electrons."}, "notes": ["Sites are numbered by element in the order of the structure's list, and are given only where an element's atoms differ by 0.05 e or more.", "A Bader charge is not an oxidation state: in a salt it's usually smaller, and in an alloy it also counts how the atoms share the space.", "Our own script averages the atoms' charges, and gives any maximum of the density on a bond between two like atoms of a non-metal or metalloid to those atoms.", "Electrons between the atoms, as in an electride, count as an atom's unless the density has a maximum there."], "values": {"mean_charges_e": {"La": 1.34, "Rh": -4.15, "Al": 0.77}, "charges_of_unlike_sites_e": {"Al1": 1.15, "Al2": 0.73}, "mean_basin_volumes_Å3": {"La": 22.7, "Rh": 32.4, "Al": 12.6}}, "structure": {"origin_choice": 2, "cell": {"a": 10.691, "c": 7.014}, "sites": [["La", "4a", 0, 0.75, 0.125], ["Rh", "8d", 0, 0, 0.5], ["Al", "4b", 0, 0.25, 0.375], ["Al", "32i", 0.1229, 0.0483, 0.1887]], "relaxed_in": "r²SCAN", "starting_structure": "a calculated one from the Alexandria database"}, "ground_state": {"method": "r²SCAN", "program": "our DFT code", "energy_above_hull_meV_per_atom": 10, "magnetic_order": "none"}, "run_times": {"this_property": ["Our DFT code, r²SCAN single point with Bader charges (24 atoms, 256 k-points): 48 s on 16 vCPUs (AMD EPYC)."]}}